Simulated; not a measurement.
{"formula": "CrH2P3O10", "space_group": "P2_1/c", "property": "dielectric response", "method": {"name": "r²SCAN+U (U = 1 eV on Cr) finite displacements for the vibrations and the Born charges, by forces and Berry phases, and HSE06 perturbation theory for the electronic permittivity, at 0 K, in its magnetic order", "program": "dft", "known_error": "In our tests of this method on magnetic insulators in which HSE06 gave a value, most of them with a U, the electronic permittivity was typically 5% from the measured one (12 crystals, whose mean errors reached 10%), and the static one typically 7% (15, many measured at room temperature, whose mean errors reached 21%), but no tested crystal was molecular or hydrogen-bonded."}, "notes": ["Perturbation theory here doesn't take r²SCAN with spin, so the electronic permittivity is HSE06's, on the same structure.", "Harmonic stretches of bonds to H lie several per cent above the real ones.", "Any group that turns in the real crystal, and would add to the static permittivity, is held here in one orientation.", "The indices and the reflectance, at normal incidence, hold well below the gap and above the vibrations, and the polarisability is by Clausius and Mossotti's relation. A single permittivity is a mean over directions, and the single index and the reflectance follow from the mean electronic permittivity. The principal indices are listed lowest first, and the birefringence is their spread.", "Tensors have x along a and y in the plane of a and b, and a Born tensor is that of the atom at its site's listed position, with a row for each direction of the field. An element's sites are numbered in the structure's order.", "The listed frequencies are harmonic, at Γ and transverse, with each degenerate set given once. Stability away from Γ wasn't calculated.", "The remaining notes are on the crystal's structure and ground state.", "In our tests on oxides, the gap in r²SCAN with a U missed measured ones by 0.5 eV on average, and was about as often too wide as too narrow.", "r²SCAN+U can choose the wrong magnetic order, or give one to a crystal that really has none."], "caution": "The crystal's structure or ground state is in some doubt; see the notes after the results.", "values": {"static_permittivity": 4.86, "electronic_permittivity": 2.58, "ionic_permittivity": 2.27, "refractive_index": 1.61, "principal_refractive_indices": [1.602, 1.609, 1.61], "birefringence": 0.008, "reflectance_below_the_gap": 0.054, "electronic_polarisability_Å3_per_formula_unit": 15.1, "static_permittivity_tensor": [[4.83, 0, -0.41], [0, 4.83, 0], [-0.41, 0, 4.91]], "electronic_permittivity_tensor": [[2.58, 0, 0.01], [0, 2.59, 0], [0.01, 0, 2.58]], "born_charges_e": [{"site": "Cr", "mean": 3.36, "tensor": [[3.42, -0.04, 0.39], [0.05, 3.5, -0.08], [-0.01, 0.32, 3.15]]}, {"site": "H1", "mean": 0.76, "tensor": [[0.39, 0.07, -0.18], [0.09, 0.56, -0.28], [-0.36, -0.46, 1.34]]}, {"site": "H2", "mean": 0.67, "tensor": [[0.49, -0.05, 0.02], [0.11, 0.74, 0.43], [0.11, 0.3, 0.79]]}, {"site": "P1", "mean": 3.65, "tensor": [[3.93, 0.35, -0.45], [0.67, 3.69, -0.44], [-0.21, -0.33, 3.32]]}, {"site": "P2", "mean": 3.67, "tensor": [[3.47, -0.08, -0.1], [-0.01, 3.43, -0.3], [0.24, 0.07, 4.1]]}, {"site": "P3", "mean": 3.86, "tensor": [[4.03, -0.83, -0.49], [-0.41, 3.98, 0.17], [0.34, -0.42, 3.57]]}, {"site": "O1", "mean": -1.59, "tensor": [[-2.11, 0.05, -0.82], [-0.02, -1.0, -0.05], [-0.83, -0.02, -1.66]]}, {"site": "O2", "mean": -1.67, "tensor": [[-2.4, 0.72, -0.18], [0.82, -1.44, -0.25], [-0.14, -0.23, -1.16]]}, {"site": "O3", "mean": -1.7, "tensor": [[-1.13, 0.51, 0.28], [0.55, -2.45, -0.16], [0.37, -0.26, -1.51]]}, {"site": "O4", "mean": -1.38, "tensor": [[-0.86, 0.07, 0.02], [0.04, -0.98, 0.02], [-0.14, 0.12, -2.29]]}, {"site": "O5", "mean": -1.71, "tensor": [[-2.42, 0.03, 1.19], [-0.16, -1.15, 0.06], [1.02, 0, -1.56]]}, {"site": "O6", "mean": -1.69, "tensor": [[-1.14, -0.49, 0.32], [-0.31, -1.86, 1.05], [0.09, 1.09, -2.07]]}, {"site": "O7", "mean": -1.58, "tensor": [[-1.05, -0.26, 0.27], [-0.23, -1.23, 0.69], [0.15, 0.68, -2.47]]}, {"site": "O8", "mean": -1.29, "tensor": [[-1.14, -0.46, 0.16], [-0.46, -1.61, 0.47], [0.07, 0.37, -1.11]]}, {"site": "O9", "mean": -1.6, "tensor": [[-1.29, -0.72, 0.24], [-0.45, -2.57, 0.46], [0.03, 0.09, -0.94]]}, {"site": "O10", "mean": -1.76, "tensor": [[-2.18, 0.97, -0.67], [0.88, -1.61, 0.5], [-0.76, 0.57, -1.49]]}], "infrared_active_frequencies_cm-1": [76, 86, 92, 107, 124, 127, 142, 145, 149, 163, 175, 183, 196, 197, 200, 217, 221, 236, 245, 252, 268, 275, 284, 294, 303, 316, 317, 329, 335, 340, 349, 356, 358, 364, 365, 370, 387, 389, 411, 440, 453, 467, 470, 473, 493, 506, 517, 522, 526, 538, 557, 561, 562, 575, 587, 592, 594, 604, 611, 649, 657, 713, 715, 771, 776, 929, 938, 962, 971, 991, 1014, 1025, 1041, 1063, 1063, 1079, 1090, 1098, 1110, 1126, 1129, 1133, 1138, 1155, 1163, 1176, 1184, 1274, 1292, 3338, 3361, 3482, 3484], "permittivity_that_each_adds": [0.0, 0.03, 0.0, 0.02, 0.01, 0.02, 0.01, 0.01, 0.02, 0.0, 0.02, 0.01, 0.0, 0.01, 0.01, 0.0, 0.01, 0.01, 0.02, 0.0, 0.01, 0.0, 0.06, 0.0, 0.03, 0.03, 0.04, 0.04, 0.11, 0.03, 0.04, 0.0, 0.02, 0.01, 0.0, 0.03, 0.03, 0.01, 0.05, 0.0, 0.0, 0.09, 0.02, 0.06, 0.07, 0.06, 0.06, 0.05, 0.0, 0.02, 0.12, 0.07, 0.09, 0.03, 0.0, 0.0, 0.02, 0.0, 0.0, 0.03, 0.03, 0.0, 0.0, 0.01, 0.01, 0.09, 0.02, 0.02, 0.0, 0.11, 0.0, 0.0, 0.02, 0.05, 0.01, 0.0, 0.01, 0.02, 0.0, 0.01, 0.0, 0.06, 0.02, 0.07, 0.07, 0.01, 0.03, 0.0, 0.02, 0.02, 0.0, 0.01, 0.01], "other_optical_frequencies_cm-1": [56, 58, 65, 85, 100, 105, 119, 123, 140, 144, 153, 156, 169, 176, 180, 191, 198, 203, 205, 234, 240, 250, 260, 260, 267, 278, 299, 300, 311, 319, 320, 324, 332, 342, 355, 358, 362, 367, 382, 382, 395, 403, 446, 457, 473, 478, 490, 498, 511, 511, 521, 527, 527, 551, 553, 563, 580, 587, 598, 610, 616, 619, 652, 666, 711, 723, 763, 765, 932, 945, 952, 970, 1002, 1011, 1034, 1040, 1051, 1064, 1088, 1095, 1102, 1107, 1127, 1140, 1147, 1151, 1157, 1167, 1175, 1206, 1207, 1265, 3339, 3350, 3478, 3490], "highest_polar_longitudinal_frequency_cm-1": 3496}, "structure": {"cell": {"a": 7.367, "b": 8.723, "c": 12.39, "beta": 113}, "sites": [["Cr", "4e", 0.2452, 0.0682, 0.2063], ["H", "4e", 0.2237, 0.137, 0.4448], ["H", "4e", 0.25, 0.6822, 0.8873], ["P", "4e", 0.1423, 0.1127, 0.7935], ["P", "4e", 0.2081, 0.6179, 0.4781], ["P", "4e", 0.353, 0.1085, 0.6359], ["O", "4e", 0.0108, 0.1447, 0.0761], ["O", "4e", 0.0752, 0.5803, 0.7509], ["O", "4e", 0.1983, 0.2206, 0.3142], ["O", "4e", 0.2025, 0.0826, 0.5085], ["O", "4e", 0.228, 0.0396, 0.7071], ["O", "4e", 0.2564, 0.0286, 0.9135], ["O", "4e", 0.299, 0.5837, 0.6064], ["O", "4e", 0.3237, 0.7541, 0.4555], ["O", "4e", 0.3992, 0.2257, 0.1688], ["O", "4e", 0.4704, -0.0078, 0.3395]], "relaxed_in": "r²SCAN+U (U = 1 eV on Cr)", "starting_structure": "a calculated one from the Materials Project"}, "ground_state": {"method": "r²SCAN+U", "program": "dft", "energy_above_hull_meV_per_atom": 0, "magnetic_order": "ferromagnetic", "kind_of_order_is_decided_in_this_method": false}, "notes_on_the_results": {"notes": ["Of the 2.27 that the ions add to the mean permittivity, 0.12 comes from the vibration at 557 cm⁻¹ (kinetic energy 69% O and 21% P). The lowest vibration that adds 0.1 or more is at 335 cm⁻¹ (51% O, 33% Cr and 14% P), and adds 0.11. The polar vibrations' mean frequency, weighted by what each adds and taken over inverse squares, is 422 cm⁻¹. That leaves out those under 145 cm⁻¹, which together add only 0.09.", "The lowest optical vibration's kinetic energy is 56% O, 28% P and 15% Cr, and the highest one's 94% H.", "The structure's symmetry forbids piezoelectricity.", "For comparison, the crystal was relaxed again and calculated wholly in PBEsol, with a U of 2.8 eV on Cr. Its volume there is 1.0% larger. Its gap on the k-mesh is then 3.09 eV. That gives a mean electronic permittivity of 2.85 and a static one of 5.25, with the lowest vibration at 52 cm⁻¹. That relaxation, and any run in PBEsol with phonons or Berry phases, count in this record's times, but not in its values.", "The remaining notes are on the crystal's structure and ground state.", "The magnetic order is undecided, since the lowest states are too close to rank with confidence."]}, "run_times": {"this_property": ["r²SCAN+U finite-difference Γ-point phonons with their ground state (64 atoms, 12 k-points, spin-polarised): 45 min on 16 vCPUs (Intel Xeon).", "r²SCAN+U single point with Berry-phase polarisation, 97 runs (64 atoms, 18 k-points, spin-polarised): 21 s to 2.0 min each on 16 vCPUs, summing to 90 min.", "HSE06 single point (64 atoms, 4 k-points, spin-polarised): 2.2 min on 16 vCPUs (Intel Xeon).", "HSE06 DFPT permittivity and Born charges with their ground state (64 atoms, 4 k-points, further k-points of its own for the field's response, spin-polarised): 9.1 min on 32 vCPUs (Intel Xeon).", "PBEsol+U single point, 2 runs (64 atoms, spin-polarised): 21 s (12 k-points) and 66 s (60 k-points) on 16 vCPUs (Intel Xeon).", "PBEsol+U relaxation (64 atoms, 12 k-points, spin-polarised, 8 steps): 22 s on 16 vCPUs (AMD EPYC).", "PBEsol+U single point with band energies, 2 runs (64 atoms, 60 k-points, spin-polarised): 59 s (bands at 16 k-points) and 2.0 min (bands at 48 k-points) on 16 vCPUs (Intel Xeon).", "PBEsol+U DFPT Γ-point phonons, permittivity and Born charges with their ground state (64 atoms, 12 k-points, further k-points of its own for the field's response, spin-polarised): 8.8 min on 16 vCPUs (Intel Xeon).", "Together these used 45 vCPU-hours."]}}